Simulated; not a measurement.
{"formula": "SrRuIn4", "space_group": "Pmma", "property": "Bader charges", "method": {"name": "r²SCAN, with Bader's analysis of the density", "program": "our DFT code", "known_error": "In our tests on over 100 crystals, our DFT code's and VASP's mean charges of an element differed by 0.01 e in the median, and by about 0.3 e at most, in perchlorates, where our DFT code's match a calculation with all the electrons."}, "notes": ["Sites are numbered by element in the order of the structure's list, and are given only where an element's atoms differ by 0.05 e or more.", "A Bader charge is not an oxidation state: in a salt it's usually smaller, and in an alloy it also counts how the atoms share the space.", "Our own script averages the atoms' charges, and gives any maximum of the density on a bond between two like atoms of a non-metal or metalloid to those atoms.", "Electrons between the atoms, as in an electride, count as an atom's unless the density has a maximum there."], "structure": {"cell": {"a": 8.641, "b": 4.371, "c": 7.739}, "sites": [["Sr", "2e", 0.25, 0, 0.3897], ["Ru", "2e", 0.25, 0, 0.8104], ["In", "2a", 0, 0, 0], ["In", "2f", 0.25, 0.5, 0.0537], ["In", "4j", 0.0702, 0.5, 0.6915]], "relaxed_in": "r²SCAN", "starting_structure": "a calculated one from the Alexandria database"}, "values": {"mean_charges_e": {"Sr": 1.34, "Ru": -0.97, "In": -0.09}, "charges_of_unlike_sites_e": {"In1": 0.15, "In2": -0.15, "In3": -0.19}, "mean_basin_volumes_Å3": {"Sr": 20.5, "Ru": 22.4, "In": 25.8}}, "ground_state": {"method": "r²SCAN", "program": "our DFT code", "energy_above_hull_meV_per_atom": 70, "magnetic_order": "none"}, "run_times": {"this_property": ["Our DFT code, r²SCAN single point with Bader charges (12 atoms, 320 k-points): 16 s on 16 vCPUs (AMD EPYC)."]}}